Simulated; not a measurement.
{"formula": "GaCrTe3", "space_group": "P2_1/m", "property": "magnetic ordering temperature, exchange couplings and magnons", "method": {"name": "r²SCAN+rVV10 fit to collinear orders' energies, with a classical Monte Carlo", "program": "The DFT code and UppASD 6.0.2", "known_error": "On insulators in our tests, it came within a quarter of the measured ordering temperature for 8 of 17, and was mostly too high."}, "notes": ["The couplings are from the energies of collinear orders, with the relaxed crystal held. 15 runs were made, in cells of up to 20 atoms. The k-meshes have 36 to 72 points.", "The Curie–Weiss temperature is much rougher than an ordering temperature, and can have the wrong sign where couplings compete.", "A coupling's neighbours are the number of such pairs that an atom of its first site has, on average.", "With the same couplings, quantum spins S would have mean-field and Curie–Weiss temperatures (S + 1)/S times as large as these classical ones.", "For Cr, Mn, Fe and Ni, r²SCAN's couplings are about 1.2 to 2.2 times too strong (judging by Alaei et al., arXiv:2504.15764). Classical spins order too low, which partly hides that in the temperature.", "The values leave out spin–orbit coupling.", "The remaining notes are on the crystal's structure and ground state.", "The ground state's band edges weren't searched for again with spin–orbit coupling, so its gap with that may be too wide. The ground state's two gaps alone don't show whether spin–orbit coupling has inverted the bands.", "r²SCAN+rVV10 can choose the wrong magnetic order, or give one to a crystal that really has none."], "caution": "Some of these results are doubtful; see the notes after them.", "values": {"neel_temperature_K": 119, "mean_field_temperature_K": 257, "curie_weiss_temperature_K": 188, "model_keeps_the_order": true, "magnon_bandwidth_meV": 70, "fastest_magnon_speed_km_per_s": 8.8, "mean_spins_with_what_they_induce_μB": {"Cr": 3.0}, "chief_couplings": [{"pair": "Cr–Cr", "distance_Å": 4.03, "neighbours": 2, "spins": "parallel", "J_meV": 18.9}, {"pair": "Cr–Cr", "distance_Å": 4.1, "neighbours": 2, "spins": "parallel", "J_meV": 9.9}, {"pair": "Cr–Cr", "distance_Å": 7.92, "neighbours": 4, "spins": "opposed", "J_meV": -2.2}]}, "structure": {"cell": {"a": 6.818, "b": 4.031, "c": 10.867, "beta": 97.38}, "sites": [["Ga", "2e", -0.001, 0.25, 0.2451], ["Cr", "2e", 0.5395, 0.25, 0.6655], ["Te", "2e", 0.2697, 0.25, 0.4495], ["Te", "2e", 0.6209, 0.25, 0.2081], ["Te", "2e", 0.8413, 0.25, 0.8612]], "relaxed_in": "r²SCAN+rVV10", "starting_structure": "a calculated one from the Alexandria database"}, "ground_state": {"method": "r²SCAN+rVV10", "program": "dft", "energy_above_hull_meV_per_atom": 57, "magnetic_order": "antiferromagnetic"}, "notes_on_the_results": {"notes": ["They are fitted to E = −Σ J e·e over pairs of unit vectors, so a positive J favours parallel spins. There are 6 couplings, out to 7.9 Å, which take in those of longer bonds. Of the couplings, 3 are too small to tell from none, and taken as none. The fit has no separate term for one bond within that reach, at 7.02 Å, so its coupling is either missing or taken in by others. The model lacks a coupling between spins two steps apart along a row of neighbours, at 8.1 Å, which no order in a merely doubled cell can show. The fit misses the energies by 3.5 meV per spin, where those energies span 60 meV per spin. So large a misfit could hide weak couplings that matter, so the results are rough.", "All of one atom's couplings add up to: Cr +66.5 meV. In such a sum each counts as positive where it favours this order. In the model, parallel spins lie 9.0 meV per spin above this order, with the structure held.", "In the model this order is stable against every small turn, so no spiral, canting or other order lies lower. But the coupling that the model lacks, two steps along a row, can turn such an order into a spiral, and usually lowers the ordering temperature. So a spiral isn't ruled out for the crystal.", "In one direction its order has next to no stiffness, since its layers or chains are hardly coupled or since couplings cancel, and a lone layer or chain of such spins never quite orders. So the Monte Carlo's figure is only an estimate: the temperature at which the order spreads across the finite sample that was simulated, or across one of its layers. Whether and where the real crystal orders would depend on its anisotropy and on quantum fluctuations, which are left out.", "The magnons are from linear spin-wave theory without anisotropy. The long waves' speed in the slowest direction couldn't be settled.", "The remaining notes are on the crystal's structure and ground state.", "The crystal lies 57 meV per atom above another structure of this formula, one built by analogy with a form of GaCrSe₃, in space group Pnma.", "Calculated moments can open a gap as narrow as this crystal's in one that is really a metal, as r²SCAN's do in TaSe₂, though a real gap may also be wider."]}, "run_times": {"this_property": ["r²SCAN+rVV10 single point, 15 runs (spin-polarised): from 7 s (10 atoms, 72 k-points) to 21 s (20 atoms, 36 k-points) on 16 vCPUs (AMD EPYC), summing to 3.5 min.", "UppASD, classical Heisenberg Monte Carlo temperature scan with the model's ground state and spin waves (4 spins and 16 couplings per cell, supercells of some thousands of spins): 22 s on 16 vCPUs (AMD EPYC).", "Together these used 62 vCPU-minutes."]}}